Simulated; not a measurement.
{"formula": "Eu9MgB20O41S2", "space_group": "P6_3/m", "property": "the elastic constants, and the bulk, shear and Young's moduli", "method": {"name": "small strains, starting from the crystal as relaxed in LDA", "program": "our DFT code", "run_in": "LDA", "as_run": ["Our DFT code strained the relaxed crystal, in LDA."], "in_general": "The cell is strained slightly along each independent direction, its atoms are relaxed, and the elastic constants are read from the stresses, in the ground state's own method and magnetic order. The moduli are Hill's means for a dense polycrystal at 0 K. They say how a perfect crystal gives at first, and nothing of when it yields or breaks. Our DFT code, VASP or ABINIT gives the forces and stresses, and our own scripts fit the constants to them. Outside our DFT code they also relax the atoms, and they correct VASP's stress for its cutoff.", "caveats": ["The ground state's runs didn't search the filling of the open d or f shell, so a state of lower energy, perhaps with a gap, may have been missed."]}, "notes": ["Our DFT code strained the relaxed crystal, in LDA."], "values": {"bulk_modulus_in_GPa": null, "shear_modulus_in_GPa": null, "Young's_modulus_in_GPa": null}, "structure": {"cell": {"a": 8.151, "c": 24.677}, "sites": [["Eu", "6h", 0.0837, 0.3164, 0.25], ["Eu", "12i", 0.1057, 0.7672, 0.602], ["Mg", "2b", 0, 0, 0], ["B", "4f", "1/3", "2/3", 0.5294], ["B", "12i", 0.1361, 0.4992, 0.7], ["B", "12i", 0.1331, 0.7267, 0.0392], ["B", "12i", 0.1448, 0.6289, 0.1346], ["O", "4f", "1/3", "2/3", 0.5873], ["O", "6h", 0.415, 0.3897, 0.25], ["O", "12i", 0.0279, 0.395, 0.6545], ["O", "12i", 0.0772, 0.8525, 0.0535], ["O", "12i", 0.1178, 0.5925, 0.0756], ["O", "12i", 0.1769, 0.695, 0.6969], ["O", "12i", 0.1841, 0.4804, 0.1531], ["O", "12i", 0.2004, 0.7293, 0.5119], ["S", "4e", 0, 0, 0.1819]], "relaxed_in": "LDA", "starting_structure": "a measured one from the Crystallography Open Database"}, "notes_on_the_results": {"notes": ["Stiffness: no result. A strained cell's electrons did not reach self-consistency."]}, "run_times": {"this_calculation": ["Our DFT code, LDA relaxation in a fixed cell for the elastic constants, 2 runs (146 atoms, 50 k-points, spin-polarised): 65 min (10 steps) and 2.0 h (9 steps) on 16 vCPUs.", "Our DFT code, LDA relaxation in a fixed cell for the elastic constants, with its SCF unconverged, 4 runs (146 atoms, 50 k-points, spin-polarised): 37 min to 1.8 h each on 32 vCPUs, summing to 4.3 h.", "Together these used 187 vCPU-hours."]}}